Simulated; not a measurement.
{"formula": "CaFe2O(BO3)2", "space_group": "R32", "property": "surface energy and band edges", "of": {"face": "(0 0 0 1)", "termination": "half a plane of Ca, with O3B at 1.51 Å beneath it as cut"}, "method": {"name": "r²SCAN+U (U = 2.5 eV on Fe) on a slab, with HSE06 for the band edges that are marked so", "program": "dft", "known_error": "Magnets with a gap are untested, and on ten faces of other crystals ionisation energies were on average 0.8 eV too low in r²SCAN and 0.4 eV off in HSE06, and up to 1.7 and 1.1 too low. No slab in those tests had a U."}, "notes": ["The slab was started in the crystal's magnetic order, and no other was tried at the face.", "The band edges are the crystal's own, and leave out the face's states in the gap.", "The moments are sizes, for each element's outermost atoms, however deep those lie. Each is within a sphere whose radius is about 0.4 of its atom's shortest bond, so a change in that bond at the face changes the value by that alone.", "The cut leaves half of one plane on each side, and a face that ends in a whole plane can have very different values.", "The cut breaks 14.3 Ca–O (2.38 Å) bonds per nm², for the two new faces together.", "With a U, the d or f electrons at a face may have several states, and no other was sought.", "The slab is bare and stoichiometric. A learned potential (PET-OMat) chose its cut and starting positions, from which r²SCAN+U relaxed it, with its middle held. A reconstruction may have been missed.", "The remaining notes are on the crystal's structure and ground state.", "In our tests on oxides, the gap in r²SCAN with a U missed measured ones by 0.5 eV on average, and was about as often too wide as too narrow.", "r²SCAN+U can choose the wrong magnetic order, or give one to a crystal that really has none."], "caution": "Some of these results are doubtful; see the notes after them.", "structure": {"cell": {"a": 4.927, "c": 24.367}, "sites": [["Ca", "3a", 0, 0, 0], ["Fe", "6c", 0, 0, 0.4271], ["B", "6c", 0, 0, 0.2702], ["O", "3b", 0, 0, 0.5], ["O", "18f", 0.0145, 0.7289, 0.2716]], "relaxed_in": "r²SCAN+U (U = 2.5 eV on Fe)", "starting_structure": "a calculated one from the Alexandria database", "slab": {"atoms": 72, "thickness_A": 24.4, "surface_cell": {"a": 4.93, "b": 8.53, "gamma": 90.0}}}, "values": {"surface_energy_J_per_m2": 0.88, "ionisation_energy_eV": 4.93, "electron_affinity_eV": 1.59, "ionisation_energy_hse06_eV": 5.7, "electron_affinity_hse06_eV": 1.21, "gap_at_face_eV": 3.14, "filled_surface_states_above_valence_top_eV": 0.2, "tensile_surface_stress_averaged_over_directions_N_per_m": -0.8, "outer_atoms_move_out_from_slab_middle_A": {"Ca": -0.83}, "moment_within_spheres_of_topmost_atoms_μB": {"Fe": 3.69}, "their_moment_within_spheres_in_the_crystal_μB": {"Fe": 3.68}}, "ground_state": {"method": "r²SCAN+U", "program": "dft", "energy_above_hull_meV_per_atom": 73, "magnetic_order": "antiferromagnetic"}, "notes_on_the_results": {"notes": ["Relaxing moves Ca atoms by up to 1.0 Å, so the values are of a face that has rearranged, and may no longer end as it was cut."]}, "run_times": {"this_property": ["The learned potential PET-OMat, first guess at the structure, which DFT may not use (24 atoms): 17 s on 4 vCPUs (AMD EPYC).", "The learned potential PET-OMat, screening and relaxations of candidate slabs, 4 runs: from 4.4 min (at most 96 atoms, 1 face) to 15 min (at most 200 atoms, 6 faces) on 16 vCPUs (AMD EPYC), summing to 38 min.", "r²SCAN+U relaxation in a fixed cell, 6 runs (spin-polarised, cell with vacuum): from 2.1 min (120 atoms, 4 k-points, 7 steps) to 6.4 min (96 atoms, 4 k-points, 9 steps) on 16 vCPUs, summing to 22 min.", "r²SCAN+U single point, 14 runs (spin-polarised): from 16 s (48 atoms, 6 k-points, cell with vacuum) to 12 min (144 atoms, 9 k-points, cell with vacuum) on 16 vCPUs, summing to 39 min.", "r²SCAN+U single point (144 atoms, 42 k-points, spin-polarised, cell with vacuum): 35 min on 32 vCPUs (Intel Xeon).", "r²SCAN+U single point with band energies, 4 runs (spin-polarised): from 13 s (24 atoms, 30 k-points, bands at 1 k-point) to 9.1 min (120 atoms, 6 k-points, bands at 14 k-points, cell with vacuum) on 16 vCPUs, summing to 20 min.", "r²SCAN+U single point with band energies (24 atoms, 16 k-points, bands at 1 k-point, spin-polarised): 22 s on 4 vCPUs (Intel Xeon).", "HSE06 single point with band energies (24 atoms, 16 k-points, bands at 2 k-points, spin-polarised): 53 s on 16 vCPUs (AMD EPYC).", "HSE06 single point, 3 runs (spin-polarised, cell with vacuum): from 1.9 min (48 atoms, 6 k-points) to 13 min (96 atoms, 4 k-points) on 16 vCPUs, summing to 17 min.", "Together these used 55 vCPU-hours.", "These runs were for 3 cuts of its faces together."]}}